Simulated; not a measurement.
{"formula": "CuCoCrO4", "space_group": "P4_122", "property": "orbital make-up of the electronic states", "method": {"name": "r²SCAN+U (U = 3 eV on Cu, 2.3 eV on Co and 1 eV on Cr), with Löwdin's projections of the states", "program": "our DFT code", "known_error": "In our tests on eleven compounds of Cr to Ni, VASP's U, which acts on other orbitals than our DFT code's, gave the d states 1 to 9 points more of the valence edge, in one made the lowest empty state another band's, and moved the d states' centre up by up to 0.4 eV and the anion's p down by up to 0.6 in the five where those were compared, while another choice of orbitals often changes a share by 10 to 60% of itself."}, "notes": ["Our DFT code projects the states on free atoms' orbitals, made orthogonal by Löwdin's method, and our own script averages over energy, so counts and shares are approximate.", "A shell's centre is the mean energy of the middle 80% of its filled states, over all its element's atoms, and its marks are the means around their 10% and 90% points. Its count includes its share of the bonds, so a formally empty shell has one too.", "What a shell has below the lowest energy that is counted, as in the 2s bands of N, O and F, is left out, so its count can be short.", "Energies are from the valence-band top, and states are counted down to −12 eV. A shell may have gaps between its marks, so its centre is a mean and needn't be a level. Weight in a distant band can pull a mark far out, and the centre too.", "The U lowers the filled states of the shell that it acts on and raises the empty ones, so these figures depend on its size.", "The shares of the highest filled and the lowest empty state are means over any states that are degenerate with them. Those within 0.3 eV can differ, since a flatter band nearby can outweigh that state.", "The rest of the states lies in shells that aren't named, such as most elements' outer s, or in no orbital, as between the atoms. Most metals' empty p shells aren't projected on, so their neighbours' counts and shares take in part of that weight.", "The remaining notes are on the crystal's structure and ground state.", "In our tests on ten oxides and oxychlorides of divalent Cu, the gap in r²SCAN with a U missed measured ones by 0.4 eV on average, and was from 1.0 too narrow to 0.4 too wide.", "r²SCAN+U can choose the wrong magnetic order, or give one to a crystal that really has none.", "Where Cu is beyond divalent, the gap and the moments can be false: r²SCAN with a U gave both to LaCuO₃, whose films are paramagnetic metals (Wang et al., arXiv:2504.07369, 2025)."], "caution": "The crystal's structure or ground state is in some doubt; see the notes after the results.", "values": {"filled_shells": {"Cu 3d": {"electrons_per_atom": 9.0, "centre_eV": -5.07, "lower_mark_eV": -6.9, "upper_mark_eV": -2.6}, "Co 3d": {"electrons_per_atom": 7.1, "centre_eV": -3.24, "lower_mark_eV": -6.0, "upper_mark_eV": -0.9}, "Cr 3d": {"electrons_per_atom": 4.0, "centre_eV": -2.54, "lower_mark_eV": -6.0, "upper_mark_eV": -0.4}, "O 2p": {"electrons_per_atom": 5.1, "centre_eV": -3.97, "lower_mark_eV": -6.5, "upper_mark_eV": -1.4}}, "shares_within_0.3_eV_of_the_valence_band_top_percent": {"Cr 3d": 47, "O 2p": 41, "Co 3d": 4, "Cu 3d": 3, "the rest": 4}, "shares_within_0.3_eV_of_the_conduction_band_bottom_percent": {"Cu 3d": 46, "O 2p": 38, "Cr 3d": 5, "Co 3d": 3, "the rest": 7}, "shares_of_the_highest_filled_state_percent": {"Cr 3d": 50, "O 2p": 43, "Co 3d": 3, "Cu 3d": 2, "the rest": 3}, "shares_of_the_lowest_empty_state_percent": {"Cu 3d": 48, "O 2p": 31, "Cr 3d": 6, "Co 3d": 4, "the rest": 10}, "other_spins_edge_below_the_valence_band_top_eV": 0.54, "other_spins_edge_above_the_conduction_band_bottom_eV": 2.57, "top_and_bottom_have_opposite_spins": false}, "structure": {"cell": {"a": 5.874, "c": 8.315}, "sites": [["Cu", "4a", 0, 0.2477, 0], ["Co", "4c", 0.2504, 0.2504, 0.375], ["Cr", "4b", 0.5, 0.2468, 0], ["O", "8d", 0.0216, 0.2537, 0.7593], ["O", "8d", 0.2533, 0.4774, 0.9875]], "relaxed_in": "r²SCAN+U (U = 3 eV on Cu, 2.3 eV on Co and 1 eV on Cr)", "starting_structure": "a calculated one from the Open Quantum Materials Database"}, "ground_state": {"method": "r²SCAN+U", "program": "our DFT code", "energy_above_hull_meV_per_atom": 57, "magnetic_order": "ferrimagnetic"}, "notes_on_the_results": {"notes": ["The remaining notes are on the crystal's structure and ground state.", "The electrons with a U may settle in several states, and this is the lowest that a search found in this cell."]}, "run_times": {"this_property": ["Our DFT code, r²SCAN+U single point with density of states (28 atoms, 100 k-points, 700-point k-mesh for the density of states, spin-polarised): 3.2 min on 16 vCPUs (Intel Xeon)."]}}